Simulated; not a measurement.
{"formula": "MnAlCl6", "space_group": "C2", "property": "magnetocrystalline anisotropy and orbital moments", "method": {"name": "r²SCAN with spin–orbit coupling, in the projected form, by second variation", "program": "dft", "known_error": "Our tests hardly cover such a crystal, and so don't give its error. r²SCAN has no unique form for spins that can tilt. On 60 random magnets with small cells, in the DFT code but with older PAW data and coarser k-meshes, the spin–orbit part in its multicollinear form, which we trust less, differed from the projected form's by a median of 21%, and had the other sign for 6. In the projected form, second variation came within 10% of self-consistent runs for 56 of the 58 of those that had both."}, "notes": ["The anisotropy is for 0 K, and includes the dipolar energy. We haven't tested the orbital moments against measurements.", "An element's sites are numbered as they come in the structure.", "The remaining notes are on the crystal's structure and ground state.", "In our tests on five chlorides and bromides, the gap in r²SCAN with a U was up to 1.5 eV too narrow.", "r²SCAN+U+rVV10 can choose the wrong magnetic order, or give one to a crystal that really has none."], "caution": "Some of these results are doubtful; see the notes after them.", "structure": {"cell": {"a": 5.914, "b": 10.593, "c": 6.044, "beta": 106.22}, "sites": [["Mn", "2a", 0, 0, 0], ["Al", "2a", 0, 0.6736, 0], ["Cl", "4c", 0.2205, 0.8251, 0.2326], ["Cl", "4c", 0.239, 0.6552, 0.7627], ["Cl", "4c", 0.2531, 0.0117, 0.7756]], "relaxed_in": "r²SCAN+U+rVV10 (U = 1.7 eV on Mn)", "starting_structure": "a calculated one from the Open Quantum Materials Database"}, "values": {"anisotropy_constant_MJ_per_m3": 0.015, "anisotropy_energy_meV_per_magnetic_atom": 0.017, "easy_axis": "[0.90 0 1]", "hard_axis": "[1 0 −0.79]", "direction_is_clear_of_the_known_error": false, "spin_magnetisation_T": 0.26, "orbital_moments_μB": {"spins along [0.90 0 1]": {"Mn": -0.003}, "spins along b": {"Mn": -0.004}}}, "ground_state": {"method": "r²SCAN+U+rVV10", "program": "dft", "energy_above_hull_meV_per_atom": 11, "magnetic_order": "ferromagnetic"}, "notes_on_the_results": {"notes": ["These values may be far off, even in sign, since it is an insulator whose Mn has 4 of one spin's d orbitals, and none of the other's, over 80% full.", "Spin–orbit coupling is added to the collinear state by second variation. In r²SCAN the spin moments within atomic spheres are Mn 3.64, Cl1 0.03, Cl3 −0.04 μB. This calculation leaves out the U, so its moments and gap differ from the ground state's. Without spin–orbit coupling, and on a rough k-mesh, the gap is about 0.4 eV.", "The easiest direction comes out as [0.90 0 1]. Spins along b cost 0.0173 meV per magnetic atom more, and along [1 0 −0.79], the hardest, 0.3738. The barrier between the first two is K = 0.0152 MJ/m³, to within about 0.0043 from the k-points and their smearing. K is less than semilocal functionals usually miss by in an insulator, so which direction is easier isn't settled.", "In meV per magnetic atom, the energy along b less that along [0.90 0 1] is made of +0.0201 from spin–orbit coupling in second variation and −0.0029 from the dipolar fields between the atoms (without a sample's shape). Half the change in each element's spin–orbit energy is Mn +0.0034, Al +0.0001, Cl +0.0167. That splits what two elements cause together equally between them, and would add up to the first part if second order were exact.", "Orbital moments are means over a site's atoms, projected on orthogonalised (Löwdin) atomic orbitals, in second variation, and positive where parallel to the atom's spin.", "The anisotropy field 2|K|/M would be 0.149 T and the hardness 0.54, but no field, magnetic hardness or energy product is given as a value, since K's sign isn't settled.", "The dipolar part is summed over the spin density of the run without spin–orbit coupling. It leaves out each atom's field on itself, taking an atom to be all the points that lie nearest to it. With touching spheres as the atoms, it would be −0.0023 meV per magnetic atom, in place of −0.0029.", "In its projected form, r²SCAN sees the spin density only along the direction that is being tested, so a tilt of the spins away from that direction has no exchange field.", "The finest k-mesh has 800 points, with a smearing of 0.05 eV. The directions are compared by their free energies at that smearing. The PAW data and the cutoff, of 528 eV, are the defaults of the DFT code."]}, "run_times": {"this_property": ["r²SCAN single point (8 atoms, 100 k-points, spin-polarised): 27 s on 4 vCPUs (Intel Xeon).", "NumPy and SciPy, dipolar sum over the spin density: 6 s on 4 vCPUs (Intel Xeon).", "r²SCAN single point with force-theorem magnetic anisotropy, continued from the converged state (8 atoms, 100 k-points, 800-point k-mesh for the non-self-consistent bands, spin-polarised): 2.6 min on 4 vCPUs (Intel Xeon).", "Together these used 12 vCPU-minutes."]}}